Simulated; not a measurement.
{"film": "amorphous InGaZnO₄", "defect": "one added H", "method": "Plane-wave PAW DFT in VASP 6.6.1, with the potentials In_d, Ga_d_GW, Zn, O and H, at 450 eV, in a periodic amorphous cell of about 72 metal atoms, made self-consistent at the one k-point (¼, ¼, ¼). Each run begins with a rough one in PBEsol, which in a charged cell gives a BRMIX warning, as it starts from neutral atoms. Every run is a single point at a structure that r²SCAN relaxed in our DFT code, in a cell that a learned potential had quenched. A defect's structure is a minimum from a search about one site. It needn't be the lowest there, nor its charge the stable one. The cell has one defect for about 100 O, and a uniform background cancels any charge. Its O are matched to the perfect film's by the least movement, which also names any vacant site, and a distance from the defect is from the nearest of that site and its H. r²SCAN and LAK are meta-GGAs, and HSE06 is a screened hybrid. A quadrupole coupling, as NMR sees it, is C_Q = eQV_zz/h, where V_zz is the largest principal value in size of the electric field gradient at the nucleus, with the atoms at rest and no spin. η is that tensor's asymmetry, from 0 to 1, and near 1 the sign of C_Q means little. Q is 2.85783 for ²H, −25.58 for ¹⁷O, 772 for ¹¹⁵In, 107 for ⁷¹Ga and 122 for ⁶⁷Zn, in mb (Pyykkö, Mol. Phys. 116, 1328, 2018), the last good to 8%. The cores are frozen, so their polarisation is left out. The atoms described are any H, any hydroxyl's O, the nearest metal to any H on metal and, where electrons are trapped, the nearby metal or pair of metals whose spheres gain most s electrons in r²SCAN. Beside an H, those must also match the metals that hold the electrons in our DFT code. If that leaves no O or no metal, the most changed one is added, which is that within 4 Å whose 1s level the defect moves most, up or down. In, Ga and Zn count as bonded to O within 2.65, 2.35 and 2.5 Å, and to H within 2.45, 2.2 and 2.25, and H to O within 1.3.", "film's_making": "The film is modelled by 8 cubic, periodic and stoichiometric cells of 168 atoms, with no surface and no hydrogen of their own. A learned potential cooled each from a melt, at 10 K/ps from 1,900 to 700 K, at no pressure. r²SCAN relaxed the cells to zero pressure, though a cube keeps a shear stress of about 1 GPa, and aged them: it put a vacancy (neutral, and +2) or a proton at each O, or a hydride beside each metal atom, relaxed, undid that and relaxed again, and kept any form that was over 0.04 eV lower with no O–O or metal–metal bond. A wider search can still find lower ones. A sputtered or ALD film isn't made so, and its structure may differ.", "known_errors": "Against PySCF's r²SCAN with all electrons in 11 small molecules, the gradients at In, Ga and Zn were on average 10 to 12% too small with the usual potentials, and 2 to 4% with semicore ones, which free the next s and p shells. With either they were about 4% too small at O, and 3% too large at H. In four cells of amorphous InGaZnO₄, semicore potentials raised In's by 10%, Ga's by 9% and Zn's by 4%. No value here is corrected for that. In five defects' cells with the usual potentials, a cutoff of 600 eV or four k-points moved an element's in r²SCAN by under 1% on average. No larger cell was tried, and no second code has repeated a film.", "lab_check": "Against seven measured couplings of Zn, Ga and O in crystalline oxides and hydroxides, r²SCAN's median miss was 20%, which misses our bar of 15%, LAK's 20% and HSE06's 18%. r²SCAN's were 20 to 26% too small at three Ga, 43% at the one Zn, and up to 17% too large at three O. With semicore potentials, which we tried afterwards, its median miss was 18%. We found none at In or H, or in a film.", "series": "Quadrupole couplings: added H atoms in amorphous InGaZnO₄", "cell": {"name": "cell 2, site 132", "atoms_with_no_defect": "In24 Ga24 Zn24 O96", "side_Å": 12.93, "film's_density_g/cm³": 5.84}, "charge": "+1", "hydrogen_is": "a hydroxyl", "atoms_within_4_Å_of_the_defect_or_described_below,_by_their_numbers_in_this_cell,_xyz_in_Å": "H 168: 0.00 0.00 0.00; O 101: -0.49 0.63 0.59; O 122: 0.98 -1.33 -0.56; In 4: -2.42 -0.21 0.67; Ga 39: 2.52 -0.50 0.13; Ga 25: -0.83 2.54 -0.19; Zn 58: 0.80 1.32 2.27; O 79: 2.21 0.00 1.87; O 82: -2.01 1.61 -1.40; In 21: 0.18 -2.99 0.53; O 93: -1.79 -2.39 0.73; O 92: 2.98 0.91 -0.87; O 132: -0.07 2.94 1.54; O 120: -2.99 -1.03 -1.31; In 10: 0.94 -2.05 -2.59; O 114: 0.49 3.33 -1.21; O 161: -0.85 -1.19 -3.46; In 15: -2.24 0.34 -3.01; O 129: -0.70 -3.45 -1.59; O 107: -2.89 -0.83 2.57; Ga 24: -2.57 -2.85 -0.99", "nuclei": [{"nucleus": "²H of atom 168", "is": "a hydroxyl's H", "neighbours_(and_how_many_O_each_metal_has)": "nearest O at 0.991 and 1.74 Å; its O has Ga at 2.09 Å (5 O), In at 2.11 Å (5 O), Zn at 2.23 Å (5 O)", "C_Q_MHz": {"r²SCAN": 0.216, "LAK": 0.214, "HSE06": 0.216}, "η": {"r²SCAN": 0.07, "LAK": 0.07, "HSE06": 0.07}}, {"nucleus": "¹⁷O of atom 101", "is": "a hydroxyl's O", "neighbours_(and_how_many_O_each_metal_has)": "Ga at 2.09 Å (5 O), In at 2.11 Å (5 O), Zn at 2.23 Å (5 O); H at 0.991 Å", "from_the_defect_Å": 0.99, "in_the_perfect_film": "Ga at 1.91 Å (5 O), Zn at 1.99 Å (4 O), In at 2.01 Å (5 O)", "moved_from_there_Å": 0.15, "in_the_perfect_film_in_r²SCAN": {"C_Q_MHz": 4.61, "η": 0.58}, "C_Q_MHz": {"r²SCAN": -4.73, "LAK": -4.97, "HSE06": -4.77}, "η": {"r²SCAN": 0.85, "LAK": 0.75, "HSE06": 0.89}}, {"nucleus": "⁷¹Ga of atom 25", "is": "the most changed metal within 4 Å", "neighbours": "O at 1.85, 1.93, 1.93, 1.96 and 2.09 Å; nearest metal Zn at 3.04 Å", "from_the_defect_Å": 2.68, "in_the_perfect_film": "O at 1.87, 1.91, 1.97, 1.98 and 1.99 Å; nearest metal Zn at 2.99 Å", "moved_from_there_Å": 0.07, "in_the_perfect_film_in_r²SCAN": {"C_Q_MHz": 10.5, "η": 0.75}, "C_Q_MHz": {"r²SCAN": 17.2, "LAK": 17.5, "HSE06": 18.0}, "η": {"r²SCAN": 0.36, "LAK": 0.36, "HSE06": 0.35}}], "other_atoms_within_4_Å": {"columns": "the atom (and its neighbours), its distance from the defect in Å, C_Q in MHz in the perfect film in r²SCAN, the same here in r²SCAN, LAK and HSE06, and η here in r²SCAN", "rows": ["O 122 (In2Ga) 1.74 5.45 3.35 3.13 3.51 0.34", "In 4 (5 O) 2.52 -207 216 212 226 0.04", "Ga 39 (4 O) 2.57 20.9 -18.4 -18.4 -19.5 0.70", "Zn 58 (5 O, was 4 O) 2.75 16.2 21.0 21.6 21.8 0.75", "O 79 (InGaZn2) 2.89 2.06 1.91 1.72 2.06 0.35", "O 82 (InGaZn) 2.93 -4.81 -4.88 -4.55 -5.14 0.75", "In 21 (5 O) 3.04 -202 -229 -226 -244 0.60", "O 93 (In2GaZn) 3.07 2.00 -1.85 -1.76 2.00 0.99", "O 92 (GaZn2) 3.24 5.00 4.90 4.50 5.07 0.47", "O 132 (Ga2Zn) 3.32 4.26 4.71 4.42 4.89 0.30", "O 120 (In2Ga2) 3.43 -2.36 -2.23 -2.12 -2.30 0.49", "In 10 (6 O) 3.44 187 164 163 171 0.80", "O 114 (GaZn2) 3.58 4.85 4.90 4.41 5.14 0.31", "O 161 (In3Zn) 3.75 2.10 2.11 1.89 2.31 0.32", "In 15 (5 O) 3.77 -306 -260 -259 -277 0.30", "O 129 (In3Ga2) 3.87 2.49 -2.26 -2.24 -2.24 0.96", "O 107 (InGaZn) 3.96 4.36 4.50 4.11 4.76 0.09", "Ga 24 (5 O) 3.96 -10.0 -10.8 -10.8 -11.1 0.72"]}, "run_times": ["r²SCAN ground state, with core levels and field gradients, in VASP, 2 runs (168 to 169 atoms): 867 to 1,333 s each on 16 vCPUs (AMD EPYC, Intel Xeon).", "LAK ground state, with core levels and field gradients, in VASP (169 atoms): 666 s on 16 vCPUs (Intel Xeon).", "HSE06 ground state, with core levels and field gradients, in VASP (169 atoms): 3,222 s on 16 vCPUs (Intel Xeon)."]}